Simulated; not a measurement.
{"formula": "Ag2BeSnS4", "space_group": "I-4", "property": "lattice thermal conductivity", "of": {"temperature_K": 300}, "method": {"name": "the phonons' Boltzmann equation with three-phonon, four-phonon and isotope scattering, and wave-like tunnelling between branches, on forces from r²SCAN", "program": "The DFT code, phono3py 4.13 and FourPhonon 1.3, with our own scripts for the force constants", "known_error": "In our test of r²SCAN near 300 K on 44 crystals that are bonded in three dimensions, it lay typically 13% above single crystals' measured values and 50% above polycrystals', and one in ten was off by a factor of 2."}, "notes": ["The crystal is taken as perfectly ordered, and any mixing of its elements on one kind of site, as in a solid solution, would usually lower the conductivity, and greatly if their masses differ widely.", "The conductivity is a mean over directions, for the perfect lattice as it is at 0 K, whether or not that survives to this temperature.", "The force constants were fitted to the forces in 178 randomly displaced supercells, with Born charges found by perturbation theory with r²SCAN.", "The strongest bonds set the cubic forces' share, which says little of a loosely held atom.", "The carriers' medians are weighted by the heat that each mode carries, and that of the free path needn't be the product of the other two. These medians follow whichever modes still carry the heat, so more scattering can raise them.", "Branches are counted from the lowest at each wavevector.", "The phonons' mesh has 1,210 wavevectors, and a listed mode's share of the heat is that of all its equivalent wavevectors together. The modes nearest Γ also stand for the longer waves that the mesh misses, so their shares, and those of the lowest frequencies, depend on the mesh. The four-phonon rates are sampled at random, so the lifetime and share of a mode that is scattered mostly that way can be far off.", "Tunnelling between branches is in the conductivity, and is left out of the shares of the heat and of the medians.", "The grains' walls are taken to scatter every phonon. The values by axis within one grain have the bulk crystal's tunnelling.", "An element's sites are numbered in the order in which the structure lists them.", "Wavevectors q are in the reciprocal axes of the conventional cell.", "The values leave out spin–orbit coupling.", "The remaining notes are on the crystal's structure and ground state.", "r²SCAN puts Cu's and Ag's filled d levels too high, so such a compound's gap is typically 0.6 to 1.1 eV too narrow, and can close."], "values": {"conductivity_W_per_m_K": 0.99, "conductivity_by_axis_W_per_m_K": {"a": 1.1, "b": 1.1, "c": 0.83}, "isotopically_pure_conductivity_W_per_m_K": 1.0, "conductivity_in_100_nm_grains_W_per_m_K": 0.75, "conductivity_by_axis_within_one_100_nm_grain_W_per_m_K": {"a": 0.8, "b": 0.8, "c": 0.63}, "frequency_below_which_heat_is_carried_in_100_nm_grains_cm-1": {"50%": 37, "90%": 108}, "percent_of_heat_by_the_lowest_three_branches_in_100_nm_grains": 60, "lattice_thermal_diffusivity_mm2_per_s": 0.58, "isochoric_heat_capacity_MJ_per_m3_K": 1.73, "heat_carriers": {"median_free_path_nm": 20, "median_speed_km_per_s": 1.6, "median_lifetime_ps": 10.0, "percent_of_heat_capacity_that_carries_half_the_heat": 0.58}, "frequency_below_which_heat_is_carried_cm-1": {"50%": 29, "90%": 87}, "percent_of_heat_by_frequency_cm-1": {"0 to 25": 39, "25 to 50": 36, "50 to 75": 13, "75 to 100": 3, "100 to 125": 3, "125 to 150": 0, "150 to 175": 0, "175 to 200": 1, "200 to 225": 2, "over 225": 4}, "percent_of_heat_by_branch": {"1": 24, "2": 30, "3": 16, "4": 4, "5": 8, "6": 5, "7 to 24": 13}, "modes_that_carry_the_most_heat": [{"branch": 2, "at": "q = (1/11, 0, 0)", "equivalent_wavevectors": 4, "frequency_cm-1": 13, "speed_km_per_s": 2.4, "lifetime_ps": 130, "percent_of_heat": 11.1}, {"branch": 3, "at": "q = (1/11, 0, 0)", "equivalent_wavevectors": 4, "frequency_cm-1": 23, "speed_km_per_s": 4.2, "lifetime_ps": 22, "percent_of_heat": 5.9}, {"branch": 3, "at": "q = (0, 0, 1/5)", "equivalent_wavevectors": 2, "frequency_cm-1": 26, "speed_km_per_s": 3.6, "lifetime_ps": 36, "percent_of_heat": 4.8}, {"branch": 1, "at": "q = (1/11, 0, 1/5)", "equivalent_wavevectors": 8, "frequency_cm-1": 14, "speed_km_per_s": 1.6, "lifetime_ps": 58, "percent_of_heat": 4.6}, {"branch": 2, "at": "q = (2/11, 0, 0)", "equivalent_wavevectors": 4, "frequency_cm-1": 25, "speed_km_per_s": 2.1, "lifetime_ps": 51, "percent_of_heat": 2.7}, {"branch": 1, "at": "q = (1/11, 1/11, 1/5)", "equivalent_wavevectors": 8, "frequency_cm-1": 18, "speed_km_per_s": 1.7, "lifetime_ps": 28, "percent_of_heat": 2.1}, {"branch": 2, "at": "q = (1/11, 0, 1/5)", "equivalent_wavevectors": 8, "frequency_cm-1": 20, "speed_km_per_s": 2.2, "lifetime_ps": 12, "percent_of_heat": 1.7}, {"branch": 1, "at": "q = (1/11, 0, 0)", "equivalent_wavevectors": 4, "frequency_cm-1": 11, "speed_km_per_s": 2.0, "lifetime_ps": 26, "percent_of_heat": 1.6}], "heat_capacity_weighted_anharmonic_linewidth_percent_of_frequency": 3.3, "cubic_forces_at_classical_thermal_displacements_percent_of_harmonic": 21, "four_phonon_percent_of_heat_carrying_phonons_scattering": 30, "tunnelling_percent_of_conductivity": 11}, "structure": {"cell": {"a": 5.734, "c": 10.32}, "sites": [["Ag", "2a", 0, 0, 0], ["Ag", "2c", 0, 0.5, 0.25], ["Be", "2b", 0, 0, 0.5], ["Sn", "2d", 0, 0.5, 0.75], ["S", "8g", 0.2079, 0.2273, 0.6133]], "relaxed_in": "r²SCAN", "starting_structure": "a calculated one from the Alexandria database"}, "ground_state": {"method": "r²SCAN", "program": "dft", "energy_above_hull_meV_per_atom": 2, "magnetic_order": "none"}, "notes_on_the_results": {"notes": ["The conductivity would be 45% higher without four-phonon scattering, and 1% lower in the relaxation-time approximation.", "Our own correction for the longest sound waves, which phono3py's mesh samples poorly, gives 13% of the conductivity.", "Tunnelling isn't calculated again for the mean values without four-phonon scattering, with one isotope of each element and in grains, but is held at 0.11 W/(m K).", "By the fitted force constants, the lowest optical mode at Γ is 36 cm⁻¹, moving the atoms mostly perpendicular to c, with 82% of its kinetic energy on Ag (44% on Ag1 and 38% on Ag2) and 14% on S; and the lowest mode of the waves that double the cell, at q = (1/2, 0, 1/2), is 34 cm⁻¹, with 71% of its kinetic energy on Ag (47% on Ag1 and 24% on Ag2), 15% on S and 14% on Sn. Under 40 cm⁻¹ the fit can be off by tens of cm⁻¹, and can hide a weak instability.", "A separate calculation of its harmonic spectrum, by frozen waves, found no imaginary mode at its own wavevectors."]}, "run_times": {"this_property": ["Drawing of randomly displaced supercells: 1 s on 4 vCPUs (AMD EPYC).", "r²SCAN single point, 66 runs: from 8 s (40 atoms, 9 k-points) to 17 s (40 atoms, 12 k-points) on 16 vCPUs (AMD EPYC), summing to 12 min.", "r²SCAN single point, 116 runs: from 13 s (24 atoms, 12 k-points) to 42 s (32 atoms, 12 k-points) on 4 vCPUs, summing to 46 min.", "r²SCAN DFPT permittivity and Born charges with their ground state (8 atoms, 128 k-points, further k-points of its own for the field's response): 26 s on 16 vCPUs (AMD EPYC).", "phono3py and FourPhonon, phonon Boltzmann transport with three-phonon scattering and randomly sampled four-phonon processes, after a fit of force constants to given forces (8 atoms, 1,210 three-phonon q-points): 2.5 min on 16 vCPUs (AMD EPYC).", "Together these used 7.1 vCPU-hours."]}}